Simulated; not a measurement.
{"material": "amorphous B₀.₈Zn₀.₂O₁.₄ on GaN", "family": "amorphous insulators on GaN and silicon carbide", "design": {"channel": "GaN", "host": "B", "guest": "Zn", "share": 0.2, "nitrogen": 0}, "what": "band alignment of amorphous B₀.₈Zn₀.₂O₁.₄ on GaN(0001)", "method": "The line-up is the mean of 10 stacks in r²SCAN, and the insulator's edges are the median of 6 vibrating cells in dielectric-dependent PBE0. All were quenched with the learned potential PET-MAD. The channel's edges are HSE06's, with spin–orbit coupling. The code is our DFT code, but for the channel's lattice and spin–orbit shift and the permittivity, which are VASP's. The interfaces are abrupt, with no interlayer. A stack has a gap if r²SCAN gives it over 0.3 eV at its one k-point. The others are averaged in, and the barriers are unsound if they are the majority. The optical permittivity is from r²SCAN in VASP.", "check_against_measurements": {"summary": "Barriers for holes were compared with 18 photoemission values from three groups, mostly of simple oxides on GaN. A change of insulator within one group's values was 0.63 eV off, against 1.03 eV for predicting no change, but among the metal oxides alone it was hardly better than predicting no change. Barriers for electrons failed the same check (1.6 eV off, no better than no change), and oxynitrides, the interface's own dipole and the other properties are unchecked.", "properties": {"barrier for holes": {"bar": "missed, with an error in a change of 0.63 eV, where 0.5 was allowed and predicting no change gives 1.03", "least_change_taken_as_resolved": "0.65 eV"}}, "failed": {"barrier for electrons": "an error in a change of 1.63 eV, against a bar of 0.50 and 1.60 for predicting no change"}}, "known_limit": "Against 12 measured cases on GaN and SiC, ten of this method's conduction edges were within about 0.8 eV, as often high as low. MgO's was about 3 eV too low, and that of an oxide of Al and Ti 1.5 eV too high. So a change in the barrier for electrons between insulators was no better than predicting none.", "caveats": ["By our own rule, a cell is partly crystallised if its cations' strongest Bragg peak is over half a perfect crystal's. Glassy ones have 0.15 to 0.4 of it, and some lie between.", "The hybrid's gaps of these glasses can miss those of real films by about 2 eV either way. Silica's is 9.9 eV against a measured 8.9 (Afanas'ev and Stesmans, 2000), and MgO's barriers on GaN are 2.3 eV for holes and 0.1 for electrons, against a measured 1.2 and 2.8 (Supardan and colleagues, 2019)."], "percent_of_stacks_with_a_gap": 100.0, "channel_gap_ev": 3.154, "values": {"electron_barrier_ev": 3.395, "hole_barrier_ev": 1.905, "insulator_gap_ev": 8.454, "density_g_cm3": 2.233, "optical_permittivity": 2.214}, "standard_errors_of_sampling": {"electron_barrier_ev": 0.144, "hole_barrier_ev": 0.129, "insulator_gap_ev": 0.09, "density_g_cm3": 0.036, "optical_permittivity": 0.027}, "partly_crystallised_but_counted_with_the_rest": {"stacks": "0 of 10", "cells_of_the_glass": "0 of 6"}, "definitions": "The barrier for holes is the channel's valence edge less the insulator's, and that for electrons is the insulator's conduction edge less the channel's. By our own rule, the glass's valence edge passes over one filled level for every 20 anions, which in oxides usually puts it 0.2 to 0.7 eV under the highest, and with nitrogen can put it further. Its conduction edge passes over up to as many empty levels that are spread over fewer than ten atoms.", "run_times": ["r²SCAN and HSE06 on the channel's crystal in our DFT code (4 atoms): 11 s on 16 vCPUs (Intel Xeon).", "melt, quench and vibrations of the glass with PET-MAD, 6 runs (132 atoms): 1,327 to 2,971 s each on 4 vCPUs (AMD EPYC, Intel Xeon).", "r²SCAN relaxation of the glass in our DFT code, 6 runs (132 atoms): 280 to 885 s each on 16 vCPUs (Intel Xeon).", "levels of the glass in our DFT code, once with HSE06 and twice with dielectric-dependent PBE0, 6 runs (132 atoms): 388 to 626 s each on 16 vCPUs (Intel Xeon).", "melt and quench of the insulator on the channel with PET-MAD, 10 runs (321 atoms): 849 to 1,729 s each on 16 vCPUs (AMD EPYC, Intel Xeon).", "r²SCAN relaxation of the stack in our DFT code, 10 runs (411 atoms): 554 to 1,565 s each on 16 vCPUs (Intel Xeon)."]}